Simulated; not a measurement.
{"formula": "Ba2Ga2Al", "space_group": "C2/m", "property": "plasma frequency and Fermi velocity", "method": {"name": "r²SCAN", "program": "The DFT code and BoltzTraP2 26.3.1", "known_error": "In our tests on 28 metals, its plasma frequencies missed the measured ones by 13% in the median and were mostly too high, most of all in the magnets Fe and FeSn, at 1.7 and 2.6 times the measured."}, "notes": ["BoltzTraP2 interpolated the bands from 1543 irreducible k-points. The sums over the Fermi surface are at 300 K, without spin–orbit coupling. The plasma frequency is Drude's, unscreened. All electrons are taken to have one mean free path λ, which isn't calculated. Correlations that make electrons heavier are left out."], "structure": {"cell": {"a": 11.474, "b": 5.084, "c": 11.496, "beta": 117.38}, "sites": [["Ba", "4i", 0.0885, 0, 0.3803], ["Ba", "4i", 0.3218, 0, 0.8335], ["Ga", "4i", 0.0969, 0, 0.9558], ["Ga", "4i", 0.3975, 0, 0.3909], ["Al", "4i", 0.3631, 0, 0.1481]], "relaxed_in": "r²SCAN", "starting_structure": "a calculated one from the Alexandria database"}, "values": {"plasma_frequency_eV": 1.79, "rms_fermi_velocity_1e5_m_per_s": 2.89, "resistivity_times_mean_free_path_1e-16_ohm_m2": 47.4, "lowest_plasma_frequency_eV": 1.58, "highest_plasma_frequency_eV": 2.11, "resistivity_times_mean_free_path_along_best_axis_1e-16_ohm_m2": 37.5, "resistivity_times_mean_free_path_along_worst_axis_1e-16_ohm_m2": 55.6}, "ground_state": {"method": "r²SCAN", "program": "dft", "energy_above_hull_meV_per_atom": 53, "magnetic_order": "none"}, "notes_on_the_results": {"notes": ["The plasma frequency is 2.11 eV at 6° from the normal to the ab plane, 1.63 along b and 1.58 at 6° from a, with a root mean square of 1.79. On their own k-mesh, these sums have 0.44 states per eV and atom at the Fermi level.", "The resistivity times λ is 37.5 × 10⁻¹⁶ Ω m² at 3° from the normal to the ab plane, 53.6 along b and 55.6 at 3° from a, with a harmonic mean of 47.4."]}, "run_times": {"this_property": ["r²SCAN single point with band energies, 7 runs (10 atoms, 192 k-points): from 12 s (bands at 82 k-points) to 50 s (bands at 1,543 k-points) on 16 vCPUs (AMD EPYC), summing to 2.6 min.", "BoltzTraP2, band interpolation and Boltzmann transport, 4 runs (10 atoms, 6 bands): from 2 s (82 irreducible k-points) to 9 s (1,543 irreducible k-points) on 4 vCPUs (Intel Xeon), summing to 16 s.", "Together these used 43 vCPU-minutes."]}}